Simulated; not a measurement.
{"formula": "Sr3CaSn4O12", "space_group": "Pm", "property": "spin–orbit splittings at the band edges", "method": {"name": "r²SCAN with spin–orbit coupling", "program": "dft", "known_error": "In our tests on 11 semiconductors with no atom heavier than tellurium, r²SCAN's split-off energies were typically 5% under the measured ones (in Carrier and Wei, arXiv:cond-mat/0403409), while its gaps are usually too narrow, and its spin splittings have had only one test against measurement (Sakano et al., arXiv:1205.3005)."}, "notes": ["The bands, and so the gap, were made self-consistent with spin–orbit coupling, with no atom moved.", "Coordinates of k are in the reciprocal axes of the conventional cell.", "The remaining notes are on the crystal's structure and ground state.", "The gap in r²SCAN is typically 20 to 30% too narrow, by our tests."], "values": {"r²SCAN_gap_without_the_coupling_eV": 2.76, "r²SCAN_gap_with_the_coupling_eV": 2.77, "valence_top_at": "zone-boundary point k = (0.5, 0, 0.5)", "conduction_bottom_at": "Γ", "valence_spin_splitting_meV": 0, "valence_spin_splitting_coefficient_α_eV_Å": "under 0.05", "conduction_spin_splitting_meV": 0, "conduction_spin_splitting_coefficient_α_eV_Å": "under 0.05"}, "structure": {"cell": {"a": 5.672, "b": 8.047, "c": 5.721, "beta": 89.93}, "sites": [["Sr", "1a", 0, 0, 0], ["Sr", "1a", 0.4836, 0, 0.4932], ["Sr", "1b", 0.4975, 0.5, 0.5594], ["Ca", "1b", 0.9841, 0.5, 0.0738], ["Sn", "2c", 0.4922, 0.2523, 0.0279], ["Sn", "2c", 0.993, 0.2517, 0.5307], ["O", "1a", 0.5627, 0, 0.0372], ["O", "1a", 0.9206, 0, 0.5507], ["O", "1b", 0.0632, 0.5, 0.4916], ["O", "1b", 0.4007, 0.5, 0.0158], ["O", "2c", 0.2069, 0.2113, 0.244], ["O", "2c", 0.2836, 0.2151, 0.7393], ["O", "2c", 0.708, 0.288, 0.3127], ["O", "2c", 0.787, 0.299, 0.8224]], "relaxed_in": "r²SCAN", "starting_structure": "a calculated one from the Materials Project"}, "ground_state": {"method": "r²SCAN", "program": "dft", "energy_above_hull_meV_per_atom": 8, "magnetic_order": "none"}, "notes_on_the_results": {"notes": ["Without the coupling, neither edge is a threefold level that lies clear of the other bands, so no split-off energy is given.", "Spins at the valence edge: the band's two branches lie within 1 meV of each other. Near the zone-boundary point k = (0.5, 0, 0.5) they have no splitting that is linear in k, or one with a coefficient under 0.05 eV Å. The fit gives about 0.013, which is too small to be resolved here.", "Spins at the conduction edge: the band's two branches lie within 1 meV of each other. Near Γ they have no splitting that is linear in k, or one with a coefficient under 0.05 eV Å."]}, "run_times": {"this_property": ["r²SCAN+SOC single point with band energies (20 atoms, 36 k-points, with a search for the band edges over many further k-points): 94 s on 16 vCPUs (AMD EPYC)."]}}